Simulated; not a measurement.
{"formula": "K3YAc2S6", "space_group": "C2/m", "property": "spin–orbit splittings at the band edges", "method": {"name": "r²SCAN with spin–orbit coupling", "program": "dft", "known_error": "In our tests on 11 semiconductors with no atom heavier than tellurium, r²SCAN's split-off energies were typically 5% under the measured ones (in Carrier and Wei, arXiv:cond-mat/0403409), while its gaps are usually too narrow, and its spin splittings have had only one test against measurement (Sakano et al., arXiv:1205.3005)."}, "notes": ["The bands, and so the gap, were made self-consistent with spin–orbit coupling, with no atom moved.", "The crystal has an inversion, which with time reversal keeps every level twofold, so no band's spins are split.", "Coordinates of k are in the reciprocal axes of the conventional cell.", "The remaining notes are on the crystal's structure and ground state.", "The gap in r²SCAN+rVV10 is typically 20 to 30% too narrow, by our tests."], "values": {"r²SCAN_gap_without_the_coupling_eV": 3.07, "r²SCAN_gap_with_the_coupling_eV": 3.01, "valence_top_at": "Γ", "conduction_bottom_at": "zone-boundary point k = (0, 1, 0)", "valence_spin_splitting_meV": 0, "valence_spin_splitting_coefficient_α_eV_Å": 0, "conduction_spin_splitting_meV": 0, "conduction_spin_splitting_coefficient_α_eV_Å": 0}, "structure": {"cell": {"a": 7.422, "b": 12.858, "c": 7.697, "beta": 108.8}, "sites": [["K", "2a", 0, 0, 0], ["K", "4g", 0, 0.333, 0], ["Y", "2d", 0, 0.5, 0.5], ["Ac", "4h", 0, 0.1666, 0.5], ["S", "4i", 0.2572, 0, 0.7121], ["S", "8j", 0.2281, 0.343, 0.7132]], "relaxed_in": "r²SCAN+rVV10", "starting_structure": "a calculated one from the Alexandria database"}, "ground_state": {"method": "r²SCAN+rVV10", "program": "dft", "energy_above_hull_meV_per_atom": 16, "magnetic_order": "none"}, "notes_on_the_results": {"notes": ["Without the coupling, neither edge is a threefold level that lies clear of the other bands, so no split-off energy is given."]}, "run_times": {"this_property": ["r²SCAN single point, 2 runs (12 atoms): 11 s (3×3×3 k-mesh) and 31 s (5×5×5 k-mesh) on 4 vCPUs (Intel Xeon).", "r²SCAN single point with band energies (12 atoms, 3×3×3 k-mesh, bands at 77 k-points): 12 s on 16 vCPUs (Intel Xeon).", "r²SCAN single point with band energies (12 atoms, 3×3×3 k-mesh, bands at 18 k-points): 11 s on 4 vCPUs (AMD EPYC).", "r²SCAN+SOC single point with band energies (12 atoms, 3×3×3 k-mesh, with a search for the band edges over many further k-points): 2.6 min on 16 vCPUs (AMD EPYC).", "Together these used 48 vCPU-minutes."]}}